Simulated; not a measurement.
{"material": "Au(111) on YB₆(111) (calcium hexaboride structure)", "family": "metal films on borides", "design": {"metal": "Au(111)", "substrate": "YB6(111)"}, "interface": "Au(111) on YB₆(111) (calcium hexaboride structure)", "metal_structure": "fcc", "model": "A clean film on a clean face, at 0 K. It is strained to a common cell with at least six of its atoms to a layer, and never to a smaller one or a multiple of that, even where the two lattices match, so it usually meets the face at many different sites. The work of adhesion is the work to part them, or twice the metal's surface energy if that is less. The contact angle follows from it by the Young–Dupré equation.", "method": "r²SCAN+rVV10 with PAW at 450 eV, in the DFT code. The learned potential PET-MAD searched for the face's reconstruction and the film's placing, and DFT relaxed the lowest that it found, with the ceramic's lower half held and the film's outer layers rigid. There is no dipole correction. The metal's surface energy is for the film's own strain, by r²SCAN+rVV10, with its own PAW datasets and a smooth cutoff centred on 420 eV. The crystal was strained in the plane as the film is, and its planes' spacing was relaxed. A slab of eight such planes, with one cell in the plane and so no room to reconstruct, was relaxed, and counted from that crystal. With no strain that method gives 1.21 J/m², against 1.22 at 450 eV in the DFT code. Each material's crystal, the ceramic's surface energy and an insulator's band edges were calculated once beforehand, and aren't among this design's timed runs. The crystals and edges are from the DFT code, and a surface energy whose method isn't given above is from the DFT code.", "check_against_measurements": {"summary": "The work of adhesion was compared with published wetting, mostly read at second hand (Samsonov 1973, Passerone 2006 and 2007, and others). Nearly all is of liquid drops, whose works were divided by 0.78, the median ratio of the liquids' measured tensions to the calculated surface energies. On 18 pairs, changes were 1.21 J/m² off, against 1.36 for predicting none. All 18 were calculated to wet fully, though 13 were measured at over 90°, perhaps on oxidised faces. Each value is then twice the metal's surface energy, whatever the substrate. With one disputed pair, Cu on TiB₂, the method is no better than predicting no change. The height is unchecked. Those pairs are all on TiB₂, ZrB₂ and HfB₂, so the other borides are unchecked, as are films of Sb, Bi and compounds.", "properties": {"work of adhesion": {"bar": "missed, with an error in a change of 1.21 J/m² where at most 0.45 was allowed, and 55% of signs right where 80% were needed", "least_change_taken_as_resolved": "1.3 J/m²"}}}, "caution": "Some of these results are doubtful; see the notes after them.", "work_of_adhesion_J_per_m2": 1.51, "work_to_part_J_per_m2": 1.51, "work_to_part_before_sides_relax_J_per_m2": 1.89, "work_to_part_by_PET_MAD_J_per_m2": 0.83, "given_back_as_sides_relax_J_per_m2": {"film": 0.15, "ceramic": 0.24}, "contact_angle_degrees": 59, "metal_surface_energy_J_per_m2": 0.99, "ceramic_surface_energy_mean_of_both_faces_J_per_m2": 1.6, "first_layer_above_highest_ceramic_atom_angstrom": 2.13, "first_layer_to_nearest_ceramic_atom": {"Au–B": {"least_angstrom": 2.21, "mean_angstrom": 2.76, "film_atoms": 13, "film_atoms_near_the_least": 7, "near_means_within_angstrom": 0.35}, "Au–Y": {"least_angstrom": 3.08, "mean_angstrom": 3.51, "film_atoms": 13, "film_atoms_near_the_least": 6, "near_means_within_angstrom": 0.35}}, "in_the_top_angstrom_of_a_cell_of_the_bare_face": "6 B and 1 Y", "area_angstrom2": 86.7, "film_principal_strains": [-0.043, -0.043], "angle_as_laid_between_film_shortest_in_plane_bond_and_face_shortest_repeat_degrees": 16.1, "k_mesh": [3, 3, 1], "crystals": ["YB₆ is indexed in Pm-3m, with a = 4.084 Å, as DFT relaxed it. It started from the Materials Project's entry mp-2203, which PET-MAD relaxed first."], "structure_relaxed_by_PET_MAD": {"cell_angstrom": [[-0.0, 10.005, 0.0], [-8.664, -5.002, 0.0], [0.0, 0.0, 28.711]], "elements": ["B", "B", "B", "B", "B", "B", "B", "B", "B", "Y", "Y", "Y", "B", "B", "B", "B", "B", "B", "B", "B", "B", "B", "B", "B", "B", "B", "B", "B", "B", "B", "Y", "Y", "Y", "B", "B", "B", "B", "B", "B", "B", "B", "B", "B", "B", "B", "B", "B", "B", "B", "B", "B", "Y", "Y", "Y", "B", "B", "B", "B", "B", "B", "B", "B", "B", "B", "B", "B", "B", "B", "B", "B", "B", "B", "Y", "Y", "Y", "B", "B", "B", "B", "B", "B", "B", "B", "B", "Au", "Au", "Au", "Au", "Au", "Au", "Au", "Au", "Au", "Au", "Au", "Au", "Au", "Au", "Au", "Au", "Au", "Au", "Au", "Au", "Au", "Au", "Au", "Au", "Au", "Au", "Au", "Au", "Au", "Au", "Au", "Au", "Au", "Au", "Au", "Au", "Au", "Au", "Au", "Au", "Au", "Au", "Au", "Au", "Au", "Au", "Au", "Au", "Au", "Au", "Au", "Au"], "positions_angstrom": [[-2.084, 4.54, 5.501], [-7.86, 4.54, 5.501], [-4.972, -0.463, 5.501], [-6.578, -0.464, 5.502], [-3.69, 4.538, 5.502], [-0.802, 9.541, 5.502], [-8.664, -4.075, 5.5], [-5.776, 0.928, 5.5], [-2.888, 5.93, 5.5], [-2.89, 1.671, 6.113], [-0.002, 6.673, 6.113], [-5.778, -3.331, 6.113], [-0.861, 3.833, 6.274], [-6.637, 3.833, 6.274], [-3.749, -1.17, 6.274], [-7.802, -1.17, 6.275], [-4.914, 3.832, 6.275], [-2.026, 8.835, 6.275], [0.0, 2.34, 6.273], [-5.776, 2.34, 6.273], [-2.888, 7.342, 6.273], [-7.795, -2.17, 7.724], [-4.907, 2.832, 7.724], [-2.019, 7.835, 7.724], [-0.87, 2.833, 7.724], [-6.646, 2.833, 7.724], [-3.758, -2.17, 7.724], [0.0, 4.338, 7.724], [-5.776, 4.338, 7.724], [-2.888, -0.664, 7.724], [-5.776, 0.007, 8.303], [-2.888, 5.01, 8.303], [-8.664, -4.995, 8.303], [-3.758, 2.17, 8.683], [-0.87, 7.172, 8.683], [-6.646, -2.833, 8.683], [-2.018, 2.17, 8.683], [-7.794, 2.17, 8.683], [-4.906, -2.833, 8.683], [-2.888, 0.663, 8.683], [0.0, 5.665, 8.683], [-5.776, 5.665, 8.683], [-2.023, 1.156, 10.098], [-7.807, 1.17, 10.104], [-4.891, 6.158, 10.097], [-3.775, 1.162, 10.099], [-0.877, 6.179, 10.099], [-6.635, -3.825, 10.106], [-2.885, 2.661, 10.101], [0.006, 7.694, 10.094], [-5.759, -2.326, 10.096], [-8.647, -1.66, 10.808], [-5.746, 3.38, 10.569], [-2.819, 8.39, 10.48], [-0.86, 0.515, 11.038], [-6.677, 0.496, 11.059], [-3.745, 5.471, 11.038], [-4.943, 0.516, 11.042], [-2.015, 5.493, 11.041], [-7.786, 5.54, 11.061], [-2.865, 3.975, 11.056], [0.025, 9.029, 11.034], [-5.785, -0.997, 11.036], [-1.981, 4.501, 12.477], [-7.772, 4.528, 12.482], [-4.947, -0.479, 12.488], [-6.661, -0.537, 12.474], [-3.747, 4.462, 12.482], [-0.837, 9.526, 12.482], [-0.026, 1.032, 12.48], [-5.815, 1.013, 12.484], [-2.884, 5.959, 12.488], [-2.976, 1.54, 12.883], [-0.099, 6.828, 12.866], [-5.579, 6.696, 12.866], [-0.825, 3.87, 13.45], [-6.595, 3.862, 13.398], [-3.706, -1.196, 13.229], [-7.781, -1.234, 13.45], [-4.91, 3.77, 13.4], [-2.07, 8.805, 13.23], [-8.728, -2.654, 13.456], [-5.832, 2.363, 13.407], [-2.892, 7.394, 13.231], [-8.852, 2.602, 15.829], [-9.512, 5.29, 15.772], [-11.512, 3.353, 15.461], [-13.499, 1.418, 15.831], [-6.866, 4.519, 15.575], [-10.244, 7.898, 15.314], [-12.206, 6.026, 15.828], [-14.202, 4.11, 15.764], [-7.432, 7.189, 15.271], [-10.844, 0.649, 15.754], [-12.845, 8.74, 15.575], [-6.195, 11.794, 15.602], [-8.228, 9.978, 15.268], [-7.274, 2.968, 18.285], [-7.928, 5.664, 18.191], [-9.952, 3.733, 18.289], [-11.937, 1.81, 18.283], [-13.938, -0.128, 18.288], [-8.612, 8.346, 18.1], [-10.597, 6.442, 18.28], [-12.608, 4.489, 18.281], [-5.97, 7.581, 18.283], [-9.27, 11.016, 18.275], [-11.276, 9.097, 18.18], [-13.287, 7.192, 18.292], [-6.63, 10.278, 18.204], [-5.706, 3.341, 20.843], [-6.372, 6.035, 20.843], [-8.372, 4.111, 20.843], [-10.371, 2.187, 20.843], [-12.37, 0.263, 20.843], [-7.039, 8.728, 20.843], [-9.038, 6.804, 20.843], [-11.038, 4.88, 20.843], [-13.037, 2.956, 20.843], [-7.705, 11.422, 20.843], [-9.705, 9.498, 20.843], [-11.704, 7.574, 20.843], [-13.704, 5.65, 20.843], [-8.816, 2.572, 23.211], [-9.482, 5.265, 23.211], [-11.482, 3.341, 23.211], [-13.481, 1.417, 23.211], [-6.816, 4.495, 23.211], [-10.149, 7.958, 23.211], [-12.148, 6.035, 23.211], [-14.148, 4.111, 23.211], [-7.483, 7.189, 23.211], [-10.815, 0.648, 23.211], [-12.815, 8.728, 23.211], [-6.15, 11.806, 23.211], [-8.15, 9.882, 23.211]]}, "structure_relaxed_by_DFT": {"cell_angstrom": [[-0.0, 10.005, 0.0], [-8.664, -5.002, 0.0], [0.0, 0.0, 28.711]], "elements": ["B", "B", "B", "B", "B", "B", "B", "B", "B", "Y", "Y", "Y", "B", "B", "B", "B", "B", "B", "B", "B", "B", "B", "B", "B", "B", "B", "B", "B", "B", "B", "Y", "Y", "Y", "B", "B", "B", "B", "B", "B", "B", "B", "B", "B", "B", "B", "B", "B", "B", "B", "B", "B", "Y", "Y", "Y", "B", "B", "B", "B", "B", "B", "B", "B", "B", "B", "B", "B", "B", "B", "B", "B", "B", "B", "Y", "Y", "Y", "B", "B", "B", "B", "B", "B", "B", "B", "B", "Au", "Au", "Au", "Au", "Au", "Au", "Au", "Au", "Au", "Au", "Au", "Au", "Au", "Au", "Au", "Au", "Au", "Au", "Au", "Au", "Au", "Au", "Au", "Au", "Au", "Au", "Au", "Au", "Au", "Au", "Au", "Au", "Au", "Au", "Au", "Au", "Au", "Au", "Au", "Au", "Au", "Au", "Au", "Au", "Au", "Au", "Au", "Au", "Au", "Au", "Au", "Au"], "positions_angstrom": [[-2.084, 4.54, 5.501], [-7.86, 4.54, 5.501], [-4.972, -0.463, 5.501], [-6.578, -0.464, 5.502], [-3.69, 4.538, 5.502], [-0.802, 9.541, 5.502], [-8.664, -4.075, 5.5], [-5.776, 0.928, 5.5], [-2.888, 5.93, 5.5], [-2.89, 1.671, 6.113], [-0.002, 6.673, 6.113], [-5.778, -3.331, 6.113], [-0.861, 3.833, 6.274], [-6.637, 3.833, 6.274], [-3.749, -1.17, 6.274], [-7.802, -1.17, 6.275], [-4.914, 3.832, 6.275], [-2.026, 8.835, 6.275], [0.0, 2.34, 6.273], [-5.776, 2.34, 6.273], [-2.888, 7.342, 6.273], [-7.795, -2.17, 7.724], [-4.907, 2.832, 7.724], [-2.019, 7.835, 7.724], [-0.87, 2.833, 7.724], [-6.646, 2.833, 7.724], [-3.758, -2.17, 7.724], [0.0, 4.338, 7.724], [-5.776, 4.338, 7.724], [-2.888, -0.664, 7.724], [-5.776, 0.007, 8.303], [-2.888, 5.01, 8.303], [-8.664, -4.995, 8.303], [-3.758, 2.17, 8.683], [-0.87, 7.172, 8.683], [-6.646, -2.833, 8.683], [-2.018, 2.17, 8.683], [-7.794, 2.17, 8.683], [-4.906, -2.833, 8.683], [-2.888, 0.663, 8.683], [0.0, 5.665, 8.683], [-5.776, 5.665, 8.683], [-2.032, 1.149, 10.1], [-7.806, 1.165, 10.109], [-4.892, 6.145, 10.105], [-3.784, 1.167, 10.104], [-0.876, 6.188, 10.102], [-6.64, -3.823, 10.109], [-2.88, 2.662, 10.108], [0.015, 7.698, 10.104], [-5.754, -2.333, 10.101], [-8.663, -1.66, 10.496], [-5.794, 3.352, 10.461], [-2.882, 8.326, 10.436], [-0.873, 0.511, 11.044], [-6.697, 0.473, 11.08], [-3.733, 5.465, 11.052], [-4.952, 0.505, 11.052], [-2.008, 5.505, 11.047], [-7.794, 5.568, 11.078], [-2.835, 3.969, 11.079], [0.026, 9.042, 11.049], [-5.78, -1.01, 11.046], [-1.935, 4.524, 12.482], [-7.777, 4.573, 12.506], [-4.955, -0.498, 12.504], [-6.665, -0.583, 12.482], [-3.704, 4.453, 12.509], [-0.841, 9.545, 12.501], [-0.062, 1.066, 12.48], [-5.844, 0.985, 12.509], [-2.863, 5.963, 12.504], [-3.085, 1.486, 12.852], [-0.021, 6.944, 12.85], [-5.52, 6.567, 12.85], [-0.784, 3.938, 13.5], [-6.578, 3.895, 13.413], [-3.712, -1.204, 13.26], [-7.748, -1.29, 13.5], [-4.893, 3.754, 13.414], [-2.071, 8.822, 13.261], [-8.797, -2.647, 13.498], [-5.861, 2.365, 13.414], [-2.873, 7.392, 13.262], [-8.896, 2.596, 15.879], [-9.529, 5.286, 15.888], [-11.546, 3.344, 15.435], [-13.515, 1.424, 15.881], [-6.889, 4.497, 15.596], [-10.294, 7.852, 15.232], [-12.223, 6.009, 15.874], [-14.239, 4.115, 15.896], [-7.408, 7.175, 15.21], [-10.87, 0.627, 15.885], [-12.878, 8.739, 15.6], [-6.208, 11.798, 15.6], [-8.271, 10.009, 15.217], [-7.282, 2.964, 18.273], [-7.932, 5.672, 18.224], [-9.961, 3.723, 18.319], [-11.953, 1.81, 18.309], [-13.949, -0.134, 18.284], [-8.62, 8.343, 17.732], [-10.587, 6.452, 18.313], [-12.613, 4.488, 18.306], [-6.001, 7.587, 18.322], [-9.278, 10.988, 18.307], [-11.278, 9.08, 18.234], [-13.298, 7.192, 18.282], [-6.653, 10.276, 18.251], [-5.718, 3.34, 20.783], [-6.384, 6.034, 20.783], [-8.384, 4.11, 20.783], [-10.383, 2.186, 20.783], [-12.382, 0.262, 20.783], [-7.051, 8.728, 20.783], [-9.05, 6.804, 20.783], [-11.05, 4.88, 20.783], [-13.049, 2.956, 20.783], [-7.717, 11.421, 20.783], [-9.716, 9.497, 20.783], [-11.716, 7.573, 20.783], [-13.715, 5.649, 20.783], [-8.828, 2.571, 23.15], [-9.494, 5.264, 23.15], [-11.494, 3.34, 23.15], [-13.493, 1.416, 23.15], [-6.828, 4.495, 23.15], [-10.161, 7.958, 23.15], [-12.16, 6.034, 23.15], [-14.16, 4.11, 23.15], [-7.495, 7.188, 23.15], [-10.827, 0.647, 23.15], [-12.827, 8.728, 23.15], [-6.162, 11.806, 23.15], [-8.161, 9.882, 23.15]]}, "notes_on_the_results": {"warnings": ["The ceramic's top, from which the height is taken, is at its highest B, and 0.22 Å above the bare face's. Of the atoms in its outer 1 Å, 6 of 18 B have risen by 0.13 to 0.22 Å and 3 of 3 Y have risen by 0.18 Å. The rest have kept their heights within 0.1 Å.", "To fit the cell, the film's area is reduced by over 5%. The metal's surface energy is that strained film's. The comparison with measurements used unstrained ones, so it doesn't test this one.", "The work to part, the contact angle and any cap on the work of adhesion are the strained film's too. A thick film or a drop would shed the strain, and its values would need a less strained cell."]}, "run_times": ["search of a film's placings with PET-MAD (136 atoms): 148 s on 16 vCPUs (AMD EPYC).", "r²SCAN+rVV10 relaxation of a slab, 5 runs (52 to 136 atoms): 57 to 843 s each on 16 vCPUs (AMD EPYC).", "r²SCAN+rVV10 relaxation of a metal's crystal and slab, 2 runs (8 atoms): 27 to 64 s each on 16 vCPUs (Intel Xeon)."]}